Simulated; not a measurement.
{"formula": "CoNi5", "space_group": "P4/mmm", "property": "surface energy and work function", "of": {"face": "(1 0 0)", "termination": "half a plane of CoNi2, with 3 Ni at 1.23 Å beneath it as cut"}, "method": {"name": "r²SCAN on a slab", "program": "dft", "known_error": "In our r²SCAN tests on four faces of Fe and Ni, work functions were 0.25 to 1.0 eV too low, and Fe's mean surface energy matched measurement; other magnets' are untested."}, "notes": ["The slab was started in the crystal's magnetic order, and no other was tried at the face.", "The surface stress is rough: in our test on one face of a metal, it went from 0.8 to 1.9 N/m with the mesh and the thickness.", "The moments are sizes, for each element's outermost atoms, however deep those lie. Each is within a sphere whose radius is about 0.4 of its atom's shortest bond, so a change in that bond at the face changes the value by that alone.", "The cut leaves half of one plane on each side, and a face that ends in a whole plane can have very different values.", "The cut breaks 50.4 Ni–Ni (2.45 to 2.47 Å), 15.5 Co–Ni (2.47 Å) and 3.9 Co–Co (2.45 Å) bonds per nm², for the two new faces together.", "The slab is bare and stoichiometric. A learned potential (PET-OMat) chose its cut and starting positions, from which r²SCAN relaxed it. A reconstruction may have been missed, and no other thickness was tried.", "The remaining notes are on the crystal's structure and ground state.", "r²SCAN puts the magnetic metals Cr, Fe and Co too low in energy beside many of their compounds, so one that has been made can seem unstable, most of all where that element is among its competing phases.", "r²SCAN can give a metal moments that are too large, or that the real one lacks, and can choose the wrong order."], "values": {"surface_energy_J_per_m2": 2.57, "work_function_eV": 4.47, "tensile_surface_stress_averaged_over_directions_N_per_m": 2.1, "outer_atoms_move_out_from_slab_middle_A": {"Co": -0.17, "Ni": -0.14}, "moment_within_spheres_of_topmost_atoms_μB": {"Ni": 0.83, "Co": 2.06}, "their_moment_within_spheres_in_the_crystal_μB": {"Ni": 0.78, "Co": 2.0}}, "structure": {"cell": {"a": 2.45, "c": 10.532}, "sites": [["Co", "1a", 0, 0, 0], ["Ni", "1d", 0.5, 0.5, 0.5], ["Ni", "2g", 0, 0, 0.3349], ["Ni", "2h", 0.5, 0.5, 0.1672]], "relaxed_in": "r²SCAN", "starting_structure": "a calculated one from the Alexandria database", "slab": {"atoms": 60, "thickness_A": 12.2, "surface_cell": {"a": 2.45, "b": 21.07, "gamma": 90.0}}}, "ground_state": {"method": "r²SCAN", "program": "dft", "energy_above_hull_meV_per_atom": 7, "magnetic_order": "ferromagnetic"}, "notes_on_the_results": {"notes": ["Another cut of this face gives 2.53 J/m², as the mean of its two sides.", "Another cut of this face gives 2.56 J/m², as the mean of its two sides."]}, "run_times": {"this_property": ["The learned potential PET-OMat, first guess at the structure, which DFT may not use (6 atoms): 12 s on 4 vCPUs (AMD EPYC).", "The learned potential PET-OMat, screening and relaxations of candidate slabs, 3 runs (at most 96 atoms): from 21 s (1 face) to 2.8 min (14 faces) on 16 vCPUs (AMD EPYC), summing to 4.2 min.", "r²SCAN relaxation in a fixed cell, 4 runs (spin-polarised, cell with vacuum): from 86 s (36 atoms, 45 k-points, 4 steps) to 4.7 min (60 atoms, 30 k-points, 5 steps) on 16 vCPUs (AMD EPYC), summing to 12 min.", "r²SCAN relaxation in a fixed cell, 2 runs (6 atoms, 225 k-points, spin-polarised, cell with vacuum, 4 steps): 35 to 37 s each on 4 vCPUs.", "r²SCAN single point, 8 runs (spin-polarised): from 14 s (6 atoms, 3,703 k-points) to 4.5 min (60 atoms, 69 k-points, cell with vacuum) on 16 vCPUs (AMD EPYC), summing to 16 min.", "r²SCAN single point, 2 runs (6 atoms, 529 k-points, spin-polarised, cell with vacuum): 43 to 50 s each on 4 vCPUs.", "Together these used 8.8 vCPU-hours.", "These runs were for 6 cuts of its faces together."]}}